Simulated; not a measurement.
{"title": "The residual resistivity of OsAl (CsCl type) with vacancies on sites of Os, 6.1 for each 100 of all its sites, which is 12% of its Os sites", "composition, at.%": {"Al": 53.3, "Os": 46.7}, "the perfect crystal": "OsAl (CsCl type), Pm-3m (221)", "series": ["The residual resistivity of OsAl (CsCl type) with vacancies on sites of Os", "The residual resistivity of OsAl (CsCl type) with defects, about 6 for each 100 of all the crystal's sites", "The residual resistivity of aluminides with vacancies on sites of the other element, about 6 for each 100 of all the crystal's sites"], "method": "The Kubo–Greenwood formula, summed by our own script on the levels and velocities of plane-wave PAW DFT in VASP 6.6.1, in r²SCAN, PBEsol and LDA, all on structures that PBEsol relaxed at 400 eV on 2×2×2 k-points. Each method has one self-consistent run on each cell, on 8 other inequivalent k-points, at 400 eV, with a Gaussian smearing of 0.1 eV and the PBE PAW datasets Al and Os. The runs have no spin, and no moments were tried. A periodic cell conducts perfectly by itself, so each one's conductivity, as a mean over directions, was summed with an added scattering rate η of 0.1 to 0.5 eV (a Lorentzian's half width), and fitted to 1/(ρ + aη) + cη. The result is the cells' mean ρ, and the extrapolation is our own. The atoms are at rest, so it leaves out phonons, as well as grain boundaries, surfaces, spin–orbit coupling and localisation beyond the cell.", "structures found by": "Three supercells of different shapes each had 106 Al and 106 Os sites. In each, 13 random Os atoms were taken out. Each cell was shaken and relaxed on the learned potential PET-MAD, and PBEsol then relaxed its atoms and its cell. The disorder is frozen in, and wasn't annealed. We didn't calculate whether the crystal would hold so much, or would hold it in this form, so a real film may instead have other defects, clusters or a second phase.", "our tests": "We compared about 680 of our results with about 3 defects for each 100 sites, in PBEsol, with the dilute limit by another method and program, which they needn't match exactly. In hosts with ample carriers, about 530 defects with no spin gave a median of 0.99 times that limit, with four fifths between 0.78 and 1.22 times, and all between 0.3 and 2.5. Another 70 weak scatterers, whose limit is under 5 µΩ·cm, gave 0.8 to 2.3 times, and 34 that were run with spin 0.2 to 1.9. In semimetals and other hosts with few carriers, 46 gave 0.1 to 3.3 times. That leaves out the cases that we call unresolved and ten whose guests lay in another place, and no larger amount was compared. The functionals share these errors, so their spread is no bound on them.", "lab check": "This method narrowly passed its lab check on crystals. r²SCAN (or PBEsol, for three with moments) was off by a factor of 1.32 on average, where our limit for passing is 1.35, against the measured residual resistivities of 21 crystals with 2 to 26% of vacancies or solutes. It gave 0.6 to 1.3 times the measured value, but 3.5 times for one nitride whose perfect crystal is unstable. It put in the right order all ten pairs that differ only in amount, and whose measured values differ by over 20%. None had interstitials or exchanged atoms, and none was of NiAl, TiN, Ru, Mo, Rh or Ir.", "doubts": ["Spin–orbit coupling, which these values lack, raised the resistivity of a lone defect of their sort by 17% in our other runs."], "results": {"r²SCAN": {"the residual resistivity, in µΩ·cm": 48.4, "the same from each cell alone, µΩ·cm": [48.4, 47.4, 49.3], "the same from η of 0.2 to 0.6 eV, µΩ·cm": 50.3, "the same for the perfect crystal, which should give zero, µΩ·cm": 0.2, "states at the Fermi level, per eV and atom": 0.64, "the perfect crystal's states there": 0.61}, "PBEsol": {"the residual resistivity, in µΩ·cm": 47.4, "the same from each cell alone, µΩ·cm": [47.7, 46.0, 48.3], "the same from η of 0.2 to 0.6 eV, µΩ·cm": 49.3, "the same for the perfect crystal, which should give zero, µΩ·cm": 0.2, "states at the Fermi level, per eV and atom": 0.68, "the perfect crystal's states there": 0.64}, "LDA": {"the residual resistivity, in µΩ·cm": 47.0, "the same from each cell alone, µΩ·cm": [47.5, 45.8, 47.7], "the same from η of 0.2 to 0.6 eV, µΩ·cm": 49.0, "the same for the perfect crystal, which should give zero, µΩ·cm": 0.2, "states at the Fermi level, per eV and atom": 0.67, "the perfect crystal's states there": 0.63}}, "the methods' range, as % of their mean": 3, "the resistivity over the number of defects for each 100 of all the sites, µΩ·cm": {"r²SCAN": 7.9, "PBEsol": 7.7, "LDA": 7.7}, "the relaxed cells, in PBEsol": {"density, g/cm³": 12.1, "the perfect crystal's density, g/cm³": 13.4, "swelling over the perfect crystal with as many sites, % by volume (unsure by 0.5 points or more)": -1.1, "the largest principal strain of any cell against the perfect crystal, at equal volumes, % (unsure by up to 2 points)": 0.2, "rms move of the atoms from their sites, Å": 0.07, "shortest and typical distance from an atom of the first element to the nearest of the second, Å": {"Os–Os": [2.84, 2.93], "Os–Al": [2.5, 2.56], "Al–Al": [2.73, 2.9]}}, "the first cell": {"vectors, Å": [[0.003, -11.917, 5.97], [2.987, -5.959, -11.938], [14.933, 2.976, 2.986]], "atoms, Å": [["Al", 2.99, -11.95, -8.87], ["Al", 2.98, -5.95, -11.81], ["Al", 2.94, -14.91, -5.98], ["Al", 2.93, -14.94, -2.98], ["Al", 3.03, -11.92, -6.04], ["Al", 2.99, -11.89, -2.96], ["Al", 2.94, -11.89, 0.02], ["Al", 2.98, -11.88, 2.98], ["Al", 3.05, -8.89, -8.98], ["Al", 2.99, -8.92, -5.96], ["Al", 3.04, -8.93, -3.01], ["Al", 3.04, -8.93, 0.11], ["Al", 2.9, -8.95, 2.89], ["Al", 3.01, -5.95, -9.06], ["Al", 2.99, -5.96, -5.96], ["Al", 2.95, -5.96, -2.98], ["Al", 3.04, -5.94, 0.0], ["Al", 2.93, -6.03, 3.03], ["Al", 3.0, -2.99, -6.01], ["Al", 2.98, -2.99, -2.97], ["Al", 2.99, -2.99, 0.1], ["Al", 3.0, -0.05, 0.01], ["Al", 6.01, -14.77, -5.96], ["Al", 6.03, -14.83, -2.99], ["Al", 5.97, -12.01, -5.92], ["Al", 6.0, -11.96, -3.02], ["Al", 6.04, -11.98, 0.06], ["Al", 5.97, -11.99, 2.97], ["Al", 6.04, -8.99, -9.04], ["Al", 6.01, -8.95, -5.96], ["Al", 5.94, -8.97, -2.97], ["Al", 5.93, -8.88, -0.01], ["Al", 5.98, -8.85, 2.99], ["Al", 5.98, -8.87, 5.96], ["Al", 5.93, -5.99, -8.99], ["Al", 6.06, -5.89, -5.92], ["Al", 6.07, -5.89, -3.02], ["Al", 6.02, -5.94, -0.03], ["Al", 6.05, -6.04, 3.01], ["Al", 5.95, -2.99, -5.99], ["Al", 5.98, -2.96, -3.02], ["Al", 5.9, -3.06, 0.08], ["Al", 5.9, -3.04, 2.97], ["Al", 5.93, 0.03, -0.02], ["Al", 8.9, -14.88, -3.06], ["Al", 8.93, -12.05, -5.93], ["Al", 8.93, -11.93, -3.0], ["Al", 8.93, -11.88, 0.02], ["Al", 8.86, -12.03, 2.9], ["Al", 8.93, -8.92, -6.0], ["Al", 9.03, -9.02, -2.92], ["Al", 9.04, -9.02, -0.1], ["Al", 8.98, -8.95, 3.12], ["Al", 8.96, -8.96, 5.86], ["Al", 8.98, -5.93, -8.97], ["Al", 8.91, -5.93, -5.92], ["Al", 8.89, -5.89, -3.04], ["Al", 8.97, -5.95, 0.0], ["Al", 8.96, -5.99, 3.01], ["Al", 8.93, -3.0, -5.92], ["Al", 9.07, -2.86, -2.89], ["Al", 9.03, -2.94, -0.01], ["Al", 8.96, -2.96, 2.99], ["Al", 8.97, 0.0, 0.01], ["Al", 11.96, -14.94, -2.96], ["Al", 11.92, -11.97, -6.02], ["Al", 11.92, -11.87, -2.95], ["Al", 11.9, -11.85, -0.05], ["Al", 11.95, -11.93, 3.0], ["Al", 11.94, -8.92, -5.97], ["Al", 11.88, -9.0, -2.94], ["Al", 11.9, -8.99, -0.04], ["Al", 11.92, -9.01, 3.0], ["Al", 11.92, -9.02, 5.96], ["Al", 11.91, -5.94, -8.96], ["Al", 11.92, -5.95, -5.96], ["Al", 11.97, -5.96, -3.01], ["Al", 11.95, -5.99, 0.04], ["Al", 11.95, -5.94, 2.95], ["Al", 11.94, -5.93, 5.99], ["Al", 11.95, -2.99, -5.99], ["Al", 11.92, -2.91, -2.93], ["Al", 11.9, -2.93, -0.05], ["Al", 11.97, -2.98, 3.03], ["Al", 11.97, 0.04, 0.02], ["Al", 11.96, -0.02, 2.97], ["Al", 14.95, -14.82, -2.96], ["Al", 14.97, -12.0, -2.98], ["Al", 14.98, -11.95, -0.02], ["Al", 14.93, -11.91, 2.95], ["Al", 14.94, -8.95, -5.98], ["Al", 14.94, -8.92, -3.0], ["Al", 14.93, -8.93, 0.01], ["Al", 14.97, -8.91, 3.0], ["Al", 14.98, -8.91, 5.91], ["Al", 14.92, -5.99, -5.92], ["Al", 14.92, -5.94, -3.0], ["Al", 14.89, -5.96, 0.0], ["Al", 14.94, -6.03, 3.02], ["Al", 15.05, -5.99, 5.96], ["Al", 14.94, -2.92, -6.01], ["Al", 14.92, -3.0, -2.98], ["Al", 14.96, -2.99, 0.04], ["Al", 14.89, -2.96, 2.94], ["Al", 14.93, 0.0, 0.05], ["Al", 14.99, 0.02, 3.02], ["Os", 4.52, -10.35, -7.48], ["Os", 4.54, -16.29, -4.5], ["Os", 4.41, -13.43, -4.45], ["Os", 4.49, -13.4, -1.5], ["Os", 4.5, -10.47, -4.51], ["Os", 4.46, -10.43, -1.43], ["Os", 4.55, -10.49, 1.5], ["Os", 4.44, -10.32, 4.44], ["Os", 4.52, -7.43, -7.41], ["Os", 4.53, -7.4, -4.48], ["Os", 4.5, -7.4, -1.52], ["Os", 4.47, -7.44, 4.41], ["Os", 4.48, -4.49, -7.51], ["Os", 4.47, -4.45, -4.48], ["Os", 4.5, -4.49, -1.52], ["Os", 7.47, -10.54, -7.43], ["Os", 4.45, -13.42, 1.48], ["Os", 4.46, -1.54, -1.47], ["Os", 4.51, -1.47, 1.5], ["Os", 7.44, -16.39, -4.51], ["Os", 7.5, -13.42, -1.44], ["Os", 7.49, -10.43, -4.46], ["Os", 7.43, -10.47, -1.48], ["Os", 7.46, -10.29, 1.52], ["Os", 7.44, -10.52, 4.44], ["Os", 7.44, -7.43, -7.49], ["Os", 7.48, -7.5, -4.44], ["Os", 7.5, -7.46, -1.53], ["Os", 7.51, -7.45, 1.45], ["Os", 10.5, -13.41, -4.42], ["Os", 7.47, -4.44, -7.49], ["Os", 7.5, -4.37, -1.48], ["Os", 7.49, -4.49, 1.52], ["Os", 10.44, -10.4, -7.47], ["Os", 7.44, -1.52, -1.45], ["Os", 7.45, -1.52, 1.49], ["Os", 10.43, -7.42, -7.47], ["Os", 7.46, -10.38, 7.41], ["Os", 10.39, -13.44, -1.51], ["Os", 10.44, -10.48, -4.56], ["Os", 10.42, -10.47, 1.55], ["Os", 10.42, -7.45, -4.46], ["Os", 10.45, -7.41, -1.51], ["Os", 10.43, -7.51, 1.51], ["Os", 10.5, -7.42, 4.48], ["Os", 13.42, -13.44, -4.51], ["Os", 10.41, -4.48, -7.45], ["Os", 10.47, -4.41, -4.44], ["Os", 10.47, -4.51, -1.5], ["Os", 10.47, -4.44, 1.49], ["Os", 10.43, -4.47, 4.48], ["Os", 10.46, -1.47, -4.52], ["Os", 10.46, -1.45, 1.5], ["Os", 13.43, -7.44, -7.44], ["Os", 10.45, 1.48, 1.51], ["Os", 13.39, -13.38, -1.49], ["Os", 13.4, -10.43, -4.46], ["Os", 13.51, -10.45, -1.5], ["Os", 13.43, -10.43, 1.47], ["Os", 13.48, -10.44, 4.47], ["Os", 13.41, -7.48, -4.47], ["Os", 13.42, -7.48, -1.5], ["Os", 13.43, -7.49, 1.51], ["Os", 13.38, -7.47, 4.48], ["Os", 13.48, -7.46, 7.39], ["Os", 13.46, -4.47, -7.44], ["Os", 13.44, -4.44, -4.48], ["Os", 13.41, -4.44, -1.48], ["Os", 13.42, -4.46, 1.49], ["Os", 13.49, -4.5, 4.5], ["Os", 16.4, -10.46, -4.46], ["Os", 13.44, -1.48, -4.5], ["Os", 13.47, -1.46, -1.48], ["Os", 13.42, -1.49, 1.49], ["Os", 13.47, -1.48, 4.5], ["Os", 13.48, 1.53, 1.55], ["Os", 16.38, -4.51, -7.45], ["Os", 16.45, -10.39, -1.51], ["Os", 16.43, -10.42, 1.49], ["Os", 1.5, -13.44, 1.49], ["Os", 16.45, -7.44, -4.47], ["Os", 16.43, -7.42, -1.51], ["Os", 1.51, -10.39, -1.53], ["Os", 1.49, -10.47, 4.57], ["Os", 16.45, -4.44, -4.52], ["Os", 16.42, -4.48, -1.48], ["Os", 1.51, -7.5, -1.45], ["Os", 1.48, -7.4, 1.46], ["Os", 16.42, -1.52, -4.45], ["Os", 1.48, -4.49, -4.47], ["Os", 1.52, -4.44, -1.45], ["Os", 1.49, -4.55, 1.52], ["Os", 1.5, -1.46, -1.52]]}, "run_times": ["relaxations with the learned potential PET-MAD, and not DFT, 4 runs (199 to 212 atoms): 28 to 67 s each on 4 vCPUs (AMD EPYC, Intel Xeon).", "PBEsol relaxation, in VASP, 4 runs (199 to 212 atoms): 1,136 to 2,411 s each on 32 vCPUs (AMD EPYC, Intel Xeon).", "r²SCAN single point with optical matrix elements, in VASP, 6 runs (199 to 212 atoms): 2,049 to 3,567 s each on 32 vCPUs (AMD EPYC, Intel Xeon).", "PBEsol single point with optical matrix elements, in VASP, 6 runs (199 to 212 atoms): 1,222 to 2,457 s each on 32 vCPUs (AMD EPYC, Intel Xeon).", "LDA single point with optical matrix elements, in VASP, 6 runs (199 to 212 atoms): 1,393 to 2,641 s each on 32 vCPUs (AMD EPYC, Intel Xeon)."]}